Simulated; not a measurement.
{"formula": "BaSe2", "space_group": "C2/c", "property": "band gap's change with temperature", "method": {"name": "the non-adiabatic theory of Allen, Heine and Cardona, with r²SCAN's electrons and harmonic phonons from displaced atoms in a supercell", "program": "VASP 6.6.1, with our DFT code for the Born charges and the electronic permittivity; UPET 0.3.1 for the learned potentials; phonopy 4.13.0 to test the phonons; and our own scripts for the force constants, the longest polar waves and Fröhlich's estimate", "known_error": "In our tests on tetrahedral group IV, III–V and II–VI semiconductors, 12 slopes near 300 K were typically 12% off measurement, mostly too gentle, and 15 zero-point shifts 40% off (most against the values in Miglio et al., arXiv:2011.12765), mostly too large in size, but other crystals may err far more: in LiH the method missed nearly all of the gap's measured fall from 0 to 300 K."}, "notes": ["Each shift, and each change of the cell, is from the static crystal, whose atoms are at rest. A band edge's shift is positive upward in energy. The edges' wave vectors are the ground state's, and a real or warm crystal may order its valleys otherwise. Excitons, spin–orbit coupling and the phonons' anharmonicity are left out.", "The phonons were calculated in one supercell, of 96 atoms and with one wave vector for its electrons, and interpolated to a mesh of 20×20×12, with a correction for longer polar waves.", "A broadening of the levels by 20 meV leaves the polar phonons' part of the slope unsure by about 20%, and usually too steep.", "The vibrations are calculated without rVV10, in the cell that was relaxed with it.", "Fröhlich's binding, αħω, is what the field of the polar phonons alone would give a carrier at its band edge, and is only for comparison. Its mass is the square of the mean of √m over directions and over the edge's bands, a polar phonon's energy from the edge.", "A band edge's k is in the reciprocal vectors of the cell that is given."], "caution": "Some of these results are doubtful; see the notes after them.", "structure": {"cell": {"a": 9.775, "b": 4.915, "c": 9.314, "beta": 117.87}, "sites": [["Ba", "4e", 0, 0.1279, 0.25], ["Se", "8f", 0.1567, 0.3711, 0.0271]], "relaxed_in": "r²SCAN+rVV10", "starting_structure": "a measured one from the Crystallography Open Database"}, "values": {"slope_at_300_K_meV_per_K": null, "zero_point_shift_meV": null, "shift_at_300_K_meV": null, "change_from_0_to_300_K_meV": null, "band_gap_at_300_K_in_r²SCAN+rVV10_eV": null, "by_vibrations_at_a_fixed_lattice": {"slope_at_300_K_meV_per_K": -0.9, "zero_point_shift_meV": -139, "shift_at_300_K_meV": -332}, "valence_edge_at_a_fixed_lattice": {"at": "the zone-boundary point k = (0.5, 0.5, −0.5)", "slope_at_300_K_meV_per_K": 0.46, "zero_point_shift_meV": 60, "shift_at_300_K_meV": 166}, "conduction_edge_at_a_fixed_lattice": {"at": "the zone-boundary point k = (1, 0, 0)", "slope_at_300_K_meV_per_K": -0.45, "zero_point_shift_meV": -78, "shift_at_300_K_meV": -165}, "frohlich_coupling": {"hole": 2.8, "electron": 1.2}, "frohlich_binding_meV": {"hole": 46, "electron": 20}, "frohlich_mass_m_e": {"hole": 1.8, "electron": 0.33}, "mean_electronic_permittivity": 6.6, "mean_static_permittivity": 10.8, "mean_polar_phonon_meV": 16, "mean_phonon_meV": 13, "rms_displacement_along_one_axis_pm": {"Se": {"0 K": 5.0, "300 K": 13.4}, "Ba": {"0 K": 4.2, "300 K": 12.5}}}, "ground_state": {"method": "r²SCAN+rVV10", "program": "our DFT code", "energy_above_hull_meV_per_atom": 11, "band_gap_eV": 1.03, "magnetic_order": "none"}, "notes_on_the_results": {"notes": ["The thermal expansion is left out, since in the learned potential PET-OMAD, which relaxes the structure in place of DFT, some modes change so steeply with strain that the approximation fails by 300 K, as it does near a soft mode or in a very anharmonic crystal.", "Taken at face value it gives a mean linear coefficient of 39.8 × 10⁻⁶/K.", "Without the expansion there are no totals, and the values at a fixed lattice aren't those of a real crystal.", "Halving that mesh moves the shifts at 0 and 300 K by 20 and 18 meV, and the slope by 0.00 meV/K.", "In VASP's runs for the vibrations, the gap between the wave vectors of the ground state's edges is 1.03 eV before any shift.", "The remaining notes are on the crystal's structure and ground state.", "At its size, the gap in r²SCAN+rVV10 is typically 20 to 40% too narrow, by our tests, and can be under half the real one."]}, "run_times": {"this_property": ["Our DFT code, r²SCAN single point (6 atoms, 120 k-points): 8 s on 4 vCPUs (AMD EPYC).", "Our DFT code, r²SCAN DFPT permittivity and Born charges with their ground state (6 atoms, 120 k-points, 800-point k-mesh for the density and further k-points of its own for the field's response): 1.8 min on 16 vCPUs (AMD EPYC).", "The learned potential PET-OMAD, relaxation, and quasi-harmonic phonons in supercells (6-atom unit cell): 1.9 min on 4 vCPUs (AMD EPYC).", "Our DFT code, r²SCAN+rVV10 single point with band energies, 4 runs (6 atoms, 60 k-points): from 10 s (bands at 5 k-points) to 19 s (bands at 55 k-points) on 4 vCPUs (Intel Xeon), summing to 54 s."]}}